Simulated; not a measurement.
{"film": "Mo", "face": "Mo(111)", "precursor": "MoCl5", "co_reactants": ["NH3"], "about": "A calculated cycle of thermal atomic layer deposition (ALD), in growth on one face of the film itself, so it says nothing of nucleation on another material. Its values are calculated, and use a measurement only where they say so. The precursor and the process may never have been tried, and volatility wasn't calculated. * marks an adsorbed species, (g) a gas and (s) a solid. Formulas show which atoms are joined, and no multiple bonds.", "caveat": "In rev-vdW-DF2's tests of this slab with Cl, CO and an adatom, a finer k-mesh than the energies' moved an energy of adsorption by up to 0.03 eV (1.5%), a wider cell (where the site was the same) by 0.010 eV (0.6%), and more held layers by 0.06 eV (3.7%), where the percentages are of those energies' mean size.", "series": ["Thermal ALD on Mo(111) with NH3, in which the metal's precursor changes", "Thermal ALD on Mo(111) from MoCl5, in which the co-reactant changes", "Thermal ALD from MoCl5 and NH3, in which the film or its face changes"], "conditions": "MoCl5 at 10 Pa for 2 s, then NH3 at 100 Pa for 10 s, each followed by 5 s in vacuum.", "method": {"slab": "The slab was cut from the crystal at rev-vdW-DF2's lattice (a = 3.149 Å), and is 9.7 Å thick, with its lowest 50% of atoms held. In rev-vdW-DF2 its surface energy is 8% above that of the lowest face that was tried, (110).", "dft": "Plane-wave PAW DFT in our DFT code. Each adsorbed fragment and each step was calculated alone on a slab about 11 to 14 Å wide. Learned potentials proposed poses and paths, and rev-vdW-DF2 gave the structures and the adsorbates' harmonic vibrations. r²SCAN+rVV10, optB88-vdW and RPBE are single points on those. optB88-vdW is close kin to rev-vdW-DF2, so their agreement shows little. RPBE has no dispersion, and can leave a molecule unbound on those structures, which acts as a false barrier to its landing, so its kinetics means little for bulky precursors.", "network": "The steps were listed by rule: the loss of each ligand, the scissions of small fragments, chosen transfers of H and of ligands, and the ways to volatile products. A step outside that list may be faster. A metal complex or silane that any of our cycles doses is taken only in the pose in which it lands, even where a step makes it on the face. Some have a form that is lower by 0.2 to about 2 eV, so such a step can be far too slow.", "rates": "Harmonic transition-state theory, on the adsorbates' own modes less a saddle's lowest, with those under 50 cm⁻¹ raised to that, and ideal gases with their full entropy. There's no tunnelling, and equivalent paths count once. Diffusion and a molecule's landing in its adsorbed state are assumed to have no barrier. An atom joins or leaves a solid, with no barrier, as a bare adatom. On a flat face a lone one usually lies well above the solid, so the last ligand may leave more easily at a real step or island. A metal atom can also do so with one of the face's O, as at a kink, and in a further run with one halogen. Either can give etching, which may or may not be real. Where DFT's layers of a compound film's own elements, or of Al or Zn, gather into islands, atoms also pass straight between those and the solids, which can speed etching as well as growth, though a step's values are a lone adatom's. Other atoms first have to leave theirs.", "simulation": "Our own mean-field rate equations, with 15 sites a nm² and nothing fitted to measurements, ran from the clean face for up to 100 cycles. Residues can go on building up for thousands, so even a growth that isn't marked as still changing may later fall, or stop. By-products never return, one with a metal, Si or B but no C or H leaves no faster than its vapour pressure in that functional allows (where it isn't also a reactant, and the calculated solids and 100 Pa of O2 can make it up; RPBE's is often many powers of ten above the others', and can give false etching), and the face keeps its structure. In a cycle, residues stay on top and block the face, and a solid that their chemical potentials favour is only noted. The precursor was also run by itself, on the steps that all its cycles on this face share, and once more with its metal's carbides, nitrides, oxides and phosphides free to grow and one atomic layer of the film within reach. Any carbon of its own can also become graphite, with no barrier, in a third such run, and in no other. In those three its own O, and its N except on a nitride, are crowded as its other fragments are. No other solid has a surface of its own, so the model can miss the growth of an oxide that ends a real window. The cycles ended sooner only where they repeated exactly, or were very slow to integrate. Any others are marked as still changing if their deposit varied by over 5% plus 0.005 atoms a nm² in the last 30, unless they swing. A swing's mean can depend on the time steps. Bare foreign adatoms that are under 1e-20 a site name no solid, unless the face also holds islands of them, or bare carbon chains.", "crowding": "A fragment's binding weakens as in DFT's layers of it, or of one with the same two or more atoms other than H, and steeply beyond the densest, which a small cell can make too sharp for a large ligand. Any other, and NH3, is raised by the layer's spreading pressure times its van der Waals footprint, and if it's volatile by at most its binding. Any attraction in DFT's layers is left out, unless single atoms gather into islands. A gas with a calculated vapour pressure counts as volatile above 1e-4 Pa, a sharp switch that can itself start or stop the growth. Only this cycle's own layers lend their curves, so another cycle on this face may crowd the same fragment differently. A molecule that may lie on top of the layer takes almost no room, so one that evaporates slowly can pile up past a layer. A metal complex's saddle is raised as its reactants are, and any other by the mean of its two sides. There are no hydrogen bonds between unlike species, so NH3 and H2O are hindered too much. In 5678 of our rev-vdW-DF2 calculations of a fragment or a saddle in a layer of another, made after this rule was chosen, the mean rise was 0.52 eV, and 0.80 eV by this rule, whose mean error was 0.50 eV (77% of the rises' mean size). 40% of those layers were of O, CO, Cl or F, and 75% on pure metals. A full layer can jam, since a step's products need their whole size in it, which can give a false lack of growth. Growth can be very sensitive to those sizes: making one residue 7% smaller cut one cycle's a hundredfold, and giving fragments that differ only in H their own sizes, in place of one, moved some onsets by over 200 K, in several functionals alike. The model also assumes that H crowds only H, that bare metal atoms crowd only each other, that a co-reactant's own O, N, halogen, Si, B, Al or Zn species crowd only each other (but for O beside a halide or oxide precursor), and that all the rest crowd each other. In DFT's layers those groups do crowd each other. The assumption stands in for a real layer's defects and for reactions on top of it, so the groups' amounts can add up to more than a real face holds. One further run has a single group."}, "checks_against_measurements": ["This model missed our pass mark against published processes (70% of each outcome right, and temperatures within 50 K, better than guessing their median and 75% in order). So did an earlier version, whose cases guided its changes. It ran at its own doses, on flat faces, and is fitted to no case, but wasn't built blind to any. Growth counted, self-limited or not, at any temperature that the paper tried, unless one foreign solid stayed favoured. The figures are rev-vdW-DF2's. Its new cases are too few for a pass. Of 6 processes that grew the metal, it grew it in 3, but all of those are just old cases with one more dose. In 6 that grew an oxide or a nitride, it grew no metal, but nothing else either. For 7 precursors, its temperatures of decomposition were a mean 219 K from the published ones (42% of the absolute temperature; +162 K with its sign), or 120 K (23%; +40 K) if their carbon can become graphite, against 85 K for guessing their median. Many of the published ones are only upper bounds, and one is disputed. On the old cases, which are no test of the changes, it grew the metal in 19 of the 24 that did (RPBE in 4, and rev-vdW-DF2 in 2 if every adsorbate crowds every other), and wrongly in 3 of the 11 that didn't. It was off by 78 K (16%; +58 K) in 18 lowest reported temperatures of growth, against 47 K for guessing, and by 267 K (50%; +255 K) in 8 of decomposition, or 126 K (24%; +37 K) with graphite, against 86 K. Temperatures outside 50 to 650 °C count as those ends, and without graphite 9 of the 15 precursors didn't decompose below 650 °C. Most of the processes that grew the metal burn the ligands of Ru, Rh or Ir, and none confirms the model's growth from a chloride, or of a silicide or an aluminide.", "The model also missed our pass mark on published processes for Co, Cu, Ni, Pt, W and four nitrides, with no silicide or aluminide among them. They were listed beforehand, but the model was then changed after runs on closely related cycles, and a few weren't calculated. In rev-vdW-DF2 it grew the metal in 13 of 15 that did (7 if every adsorbate crowds every other, and 4 in RPBE), though two of those were only a Cu precursor's own decomposition. The count stayed at 13 until more of nitrogen's steps were added, which made it 14, but that came after these results had been seen, so the gain is no test. It grew the metal in just 2 of 12 more that had been set aside as poorer tests. It grew a conducting nitride in 2 of 10 that did, and only from 450 °C. Of 28 that gave an oxide, another nitride or nothing, it wrongly grew the conductor in 11 (4 with that crowding), and nothing in 14. With O₂ or O₃ as the only co-reactant, all 12 processes of Co, Cu, Ni and W really gave oxides, but it gave the metal in 7. It was off by a mean 122 K (23% of the absolute temperature; +89 K with its sign) in 11 lowest reported temperatures of growth, most of all on the nitrides, against 79 K for guessing their median. In 11 temperatures of decomposition, many only bounds and none on Cu or Ni, it was off by 264 K (51%; +264 K), or 135 K (26%; +84 K) with graphite, against 66 K. Those figures count as 650 °C the 2 that didn't grow below that, and the 7 that didn't decompose (1 with graphite).", "Against the tabulated enthalpies of 26 whole reactions of 12 precursors (halides, carbonyls and RuO₄), for each molecule of precursor, the mean absolute error was 1.57 eV (47% of the mean size) in rev-vdW-DF2, 1.59 (47%) in r²SCAN+rVV10, 1.94 (57%) in optB88-vdW and 1.76 (52%) in RPBE. Every one was too far uphill in every method, so the methods' spread doesn't show this error. VASP repeated three of them in all but RPBE, and was a further 0.05 to 0.36 eV uphill (2% to 13% of the error). In rev-vdW-DF2, 93 differences between them of over 0.3 eV (5.1 on average) were 15% off, and 95% had the right sign. So rev-vdW-DF2 missed our pass mark (0.5 eV and 15%). For 3 that burn two precursors' ligands, the mean absolute error was 5.53 eV (8.9% of the mean size) in rev-vdW-DF2, 4.46 (7.1%) in r²SCAN+rVV10, 5.67 (9.1%) in optB88-vdW and 4.88 (7.8%) in RPBE. So rev-vdW-DF2 missed our pass mark (the same).", "Against 15 barriers of small molecules on Ru, Rh, Ir and NiAl, derived from measurements (three are those of functionals that match molecular beams, one of them RPBE), the mean absolute error was 0.41 eV (46% of the mean size) in rev-vdW-DF2, 0.50 (55%) in r²SCAN+rVV10, 0.35 (39%) in optB88-vdW and 0.16 (18%) in RPBE. On average rev-vdW-DF2 put the 7 from the gas 0.56 eV (77%) too low, the 5 splittings on the surface 0.29 eV (31%) too low and the 3 recombinations 0.28 eV (22%) too high. In rev-vdW-DF2, 29 differences between them of over 0.2 eV (0.87 on average) were 58% off, and 86% had the right sign. So rev-vdW-DF2 missed our pass mark (0.2 eV and 25%, with differences under 50% off and 85% right in sign). RPBE met it. Trends between faces are barely tested. No measured case had a halogen, a precursor or a large ligand, or was on Mo or a silicide.", "Against 9 binding energies of H, O and small molecules on Ru, Rh and Ir, derived from measurements, the mean absolute error was 0.33 eV (29% of the mean size) in rev-vdW-DF2, 0.49 (43%) in r²SCAN+rVV10, 0.33 (29%) in optB88-vdW and 0.29 (25%) in RPBE. In rev-vdW-DF2, all of them were too strong. RPBE's error is mostly that of NH₃ and two alkanes, which it binds too weakly or not at all. In rev-vdW-DF2, 7 differences between them of over 0.2 eV (0.61 on average) were 25% off, and 100% had the right sign. So rev-vdW-DF2 missed our pass mark (0.2 eV and 25%, with differences under 50% off and 85% right in sign). Trends between faces are barely tested. No measured case had a halogen, a precursor or a large ligand, or was on Mo or a compound."], "this_network": {"fragments": 21, "steps": {"with a saddle": 25, "with no saddle on their lowest proposed path": 1, "with an estimated top": 1, "dropped, since a fragment of theirs falls apart by itself": 3}, "layers": 6}, "how_steps_are_given": "Each functional's list is the reaction energy and the barrier (electronic, in eV), and log10 of the rate constant per second at 200, 300 and 400 °C. All are for the bare face, and count from reactants that lie apart, so crowding changes them. A rate is the constant times each reactant's coverage, and a landing's is for one site at its dose's pressure. The bonds and the prefactor are rev-vdW-DF2's, and the prefactor goes with the electronic barrier at 300 °C. The lists of fastest steps rank only scissions, chosen transfers and desorption, and not additions or most other reverse steps, which may be faster.", "cycle": {"simulation": "rev-vdW-DF2's at 400 °C", "outcome": "etching", "route": "A closed route for one unit of film, which doesn't run at any useful rate. It's pieced together from the commonest steps in any of that simulation's cycles, with a preference for taking up a co-reactant and for ordinary by-products.", "net": {"reaction": "MoCl5(g) + 5/3 NH3(g) → Mo(s) + 5/6 N2(g) + 5 HCl(g)", "electronic energy, and free energy at 200, 300 and 400 °C with each gas at 1 bar, in eV": {"rev-vdW-DF2": [2.07, -0.35, -0.75, -1.16], "r²SCAN+rVV10": [2.43, 0.01, -0.4, -0.8], "optB88-vdW": [2.31, -0.11, -0.51, -0.92], "RPBE": [1.83, -0.6, -1.0, -1.4]}, "agreement": "The functionals agree on the sign at 300 °C, where they differ by up to 0.60 eV, or 90% of its mean size.", "by_other_methods": {"about": "Enthalpy at 298 K, partly from measurement. The gases and the solid's free atoms are in each method, in Gaussians, with rev-vdW-DF2's vibrations. The atoms condense by their elements' measured enthalpies of sublimation (CRC Handbook, 2000), and a compound forms from its elements in rev-vdW-DF2. It has no spin–orbit coupling, whose lowering of a heavy atom would put deposition further downhill. No rate or simulation uses it. Against the tabulated enthalpies of 12 reductions of gaseous halides and oxides by H₂, the mean absolute error was 0.46 eV (20% of the mean size) in ωB97M-V, 0.55 (23%) in ωB97M(2) and 0.35 (15%) in CCSD(T). So ωB97M-V missed our pass mark (0.5 eV and 15%). On the 26 reactions by which the slabs' methods were checked, the mean absolute error was 0.72 eV (21% of the mean size) in ωB97M-V, 0.85 (25%) in ωB97M(2) and 0.32 (9.4%) in CCSD(T). On the 3 that burn ligands, the mean absolute error was 1.68 eV (2.7% of the mean size) in ωB97M-V, 1.68 (2.7%) in ωB97M(2) and 0.32 (2.1%) in CCSD(T) (on the 1 that gave a value). No scored case had Rh or Ir.", "enthalpy_at_25_°C_eV": {"CCSD(T)": -0.19, "ωB97M-V": -0.15, "ωB97M(2)": 0.19}}}, "doses": [{"dose": "MoCl5", "sum": "2/3 Mo(s) + MoCl5(g) → 5/3 MoCl3*", "steps": [{"step": "MoCl5(g) → MoCl5*", "rev-vdW-DF2": [-6.95, 0.0, 3.7, 3.6, 3.6], "r²SCAN+rVV10": [-7.53, 0.0, 3.7, 3.6, 3.6], "optB88-vdW": [-6.86, 0.0, 3.7, 3.6, 3.6], "RPBE": [-4.98, 0.0, 3.7, 3.6, 3.6]}, {"step": "MoCl5* → MoCl2* + 3 Cl*, with no saddle by assumption", "note": "Many starts of MoCl5* fell apart as they relaxed on the learned potential PET-MAD, so the simulation lets it split and rejoin with no saddle, beside any path that has one. DFT didn't test that.", "reaction_energy_eV": {"rev-vdW-DF2": -2.93, "r²SCAN+rVV10": -3.2, "optB88-vdW": -2.94, "RPBE": -3.15}}, {"step": "MoCl2* + Cl* → MoCl3*", "times": "5/3", "rev-vdW-DF2": [0.18, 0.43, 7.7, 8.5, 9.1], "r²SCAN+rVV10": [0.24, 0.51, 6.8, 7.8, 8.4], "optB88-vdW": [0.18, 0.4, 8.1, 8.8, 9.3], "RPBE": [0.14, 0.32, 8.9, 9.5, 9.9], "bonds_at_the_saddle": "Mo–Cl 3.53 Å", "log10_prefactor": 12.3}, {"step": "Mo(s) → Mo*", "times": "2/3", "reaction_energy_eV": {"rev-vdW-DF2": 0.21, "r²SCAN+rVV10": 0.24, "optB88-vdW": 0.19, "RPBE": 0.17}}, {"step": "Mo* + Cl* → MoCl*", "times": "2/3", "rev-vdW-DF2": [-0.15, 0.24, 9.7, 10.1, 10.4], "r²SCAN+rVV10": [-0.15, 0.26, 9.4, 9.9, 10.3], "optB88-vdW": [-0.14, 0.25, 9.5, 10.0, 10.3], "RPBE": [-0.24, 0.27, 9.3, 9.8, 10.2], "bonds_at_the_saddle": "Mo–Cl 3.20 Å", "log10_prefactor": 12.2}, {"step": "MoCl* + Cl* → MoCl2*", "times": "2/3", "rev-vdW-DF2": [0.03, 0.26, 9.4, 9.9, 10.3], "r²SCAN+rVV10": [0.07, 0.3, 9.0, 9.5, 9.9], "optB88-vdW": [0.03, 0.27, 9.3, 9.8, 10.2], "RPBE": [-0.03, 0.3, 9.0, 9.5, 9.9], "bonds_at_the_saddle": "Mo–Cl 3.09 Å", "log10_prefactor": 12.2}]}, {"dose": "NH3", "sum": "5/3 MoCl3* + 5/3 NH3(g) → 5/3 Mo(s) + 5/6 N2(g) + 5 HCl(g)", "steps": [{"step": "MoCl3* → MoCl2* + Cl*", "times": "5/3", "rev-vdW-DF2": [-0.18, 0.25, 10.2, 10.7, 11.0], "r²SCAN+rVV10": [-0.24, 0.28, 9.9, 10.4, 10.7], "optB88-vdW": [-0.18, 0.21, 10.5, 10.9, 11.2], "RPBE": [-0.14, 0.18, 10.9, 11.3, 11.5], "bonds_at_the_saddle": "Mo–Cl 3.53 Å", "log10_prefactor": 12.8}, {"step": "MoCl2* → MoCl* + Cl*", "times": "5/3", "rev-vdW-DF2": [-0.03, 0.23, 10.2, 10.7, 11.0], "r²SCAN+rVV10": [-0.07, 0.24, 10.1, 10.6, 10.9], "optB88-vdW": [-0.03, 0.24, 10.2, 10.6, 10.9], "RPBE": [0.03, 0.34, 9.1, 9.7, 10.2], "bonds_at_the_saddle": "Mo–Cl 3.09 Å", "log10_prefactor": 12.7}, {"step": "NH3(g) → NH3*", "times": "5/3", "rev-vdW-DF2": [-1.09, 0.0, 5.3, 5.2, 5.2], "r²SCAN+rVV10": [-1.2, 0.0, 5.3, 5.2, 5.2], "optB88-vdW": [-1.09, 0.0, 5.3, 5.2, 5.2], "RPBE": [-0.68, 0.0, 5.3, 5.2, 5.2]}, {"step": "MoCl* → Mo* + Cl*", "times": "5/3", "rev-vdW-DF2": [0.15, 0.39, 8.5, 9.2, 9.7], "r²SCAN+rVV10": [0.15, 0.41, 8.2, 9.0, 9.5], "optB88-vdW": [0.14, 0.39, 8.5, 9.2, 9.7], "RPBE": [0.24, 0.52, 7.1, 8.1, 8.7], "bonds_at_the_saddle": "Mo–Cl 3.20 Å", "log10_prefactor": 12.6}, {"step": "NH3* → NH2* + H*", "times": "5/3", "rev-vdW-DF2": [-0.69, 0.8, 5.3, 6.5, 7.3], "r²SCAN+rVV10": [-0.8, 0.83, 4.9, 6.2, 7.1], "optB88-vdW": [-0.7, 0.84, 4.9, 6.2, 7.0], "RPBE": [-0.55, 0.96, 3.6, 5.0, 6.1], "bonds_at_the_saddle": "N–H 1.39 Å", "log10_prefactor": 13.5}, {"step": "NH2* → NH* + H*", "times": "5/3", "rev-vdW-DF2": [-0.28, 1.0, 4.3, 5.8, 6.8], "r²SCAN+rVV10": [-0.28, 1.1, 3.2, 4.9, 6.1], "optB88-vdW": [-0.22, 1.07, 3.4, 5.1, 6.3], "RPBE": [-0.03, 1.14, 2.8, 4.5, 5.8], "bonds_at_the_saddle": "N–H 1.50 Å", "log10_prefactor": 14.5}, {"step": "NH* → H* + N*", "times": "5/3", "rev-vdW-DF2": [-0.36, 0.77, 6.6, 7.8, 8.6], "r²SCAN+rVV10": [-0.41, 0.8, 6.4, 7.6, 8.5], "optB88-vdW": [-0.37, 0.84, 6.0, 7.3, 8.2], "RPBE": [-0.4, 0.75, 6.9, 8.0, 8.8], "bonds_at_the_saddle": "N–H 1.36 Å", "log10_prefactor": 14.6}, {"step": "Cl* + H* → HCl(g)", "times": "5", "note": "No minimum was found for HCl*, whose pieces stand for it.", "rev-vdW-DF2": [2.69, 2.69, -13.6, -8.6, -5.2], "r²SCAN+rVV10": [3.01, 3.01, -17.0, -11.4, -7.6], "optB88-vdW": [2.73, 2.73, -14.0, -9.0, -5.5], "RPBE": [2.17, 2.17, -8.0, -4.0, -1.3], "log10_prefactor": 15.0}, {"step": "2 N* → N2*", "times": "5/6", "rev-vdW-DF2": [1.75, 1.91, -6.9, -3.4, -0.9], "r²SCAN+rVV10": [1.78, 1.98, -7.8, -4.1, -1.5], "optB88-vdW": [1.78, 1.94, -7.2, -3.7, -1.1], "RPBE": [1.71, 1.89, -6.8, -3.3, -0.8], "bonds_at_the_saddle": "N–N 1.68 Å", "log10_prefactor": 13.3}, {"step": "N2* → N2(g)", "times": "5/6", "rev-vdW-DF2": [1.41, 1.41, 1.6, 4.1, 5.9], "r²SCAN+rVV10": [1.54, 1.54, 0.1, 2.9, 4.9], "optB88-vdW": [1.26, 1.26, 3.2, 5.4, 7.0], "RPBE": [0.43, 0.43, 12.0, 12.7, 13.1], "log10_prefactor": 16.5}, {"step": "Mo* → Mo(s)", "times": "5/3", "reaction_energy_eV": {"rev-vdW-DF2": -0.21, "r²SCAN+rVV10": -0.24, "optB88-vdW": -0.19, "RPBE": -0.17}}]}]}, "competing_reactions": {"fastest_steps_of_each_reactant_and_ligand": {"MoCl5*": [{"step": "MoCl5* → MoCl4* + Cl*", "note": "Its lowest proposed path had no saddle. Any further barrier is the height of a pose on that path over the lowest one. In DFT further bonds parted beyond its top.", "rev-vdW-DF2": [-0.64, 0.0, 13.0, 13.1, 13.0], "r²SCAN+rVV10": [-0.69, 0.0, 13.0, 13.1, 13.1], "optB88-vdW": [-0.76, 0.0, 13.0, 13.0, 12.9], "RPBE": [-0.72, 0.0, 12.7, 12.6, 12.5], "log10_prefactor": 13.1}, {"step": "MoCl5* → MoCl2* + 3 Cl*, with no saddle by assumption", "values": "as above"}, {"step": "MoCl5* → MoCl5(g)", "rev-vdW-DF2": [6.95, 6.95, -54.8, -42.1, -33.2], "r²SCAN+rVV10": [7.53, 7.53, -61.0, -47.2, -37.5], "optB88-vdW": [6.86, 6.86, -53.8, -41.3, -32.5], "RPBE": [4.98, 4.98, -33.8, -24.8, -18.4], "log10_prefactor": 19.0}], "NH3*": [{"step": "NH3* + N* → NH2* + NH*", "rev-vdW-DF2": [-0.32, 0.49, 8.3, 8.9, 9.4], "r²SCAN+rVV10": [-0.39, 0.53, 7.9, 8.6, 9.1], "optB88-vdW": [-0.33, 0.5, 8.2, 8.8, 9.3], "RPBE": [-0.14, 0.64, 6.7, 7.6, 8.2], "bonds_at_the_saddle": "N–H 1.21 Å, N–H 1.47 Å", "log10_prefactor": 13.2}, {"step": "NH3* + NH* → 2 NH2*", "rev-vdW-DF2": [-0.41, 0.51, 8.0, 8.7, 9.2], "r²SCAN+rVV10": [-0.53, 0.51, 8.0, 8.7, 9.2], "optB88-vdW": [-0.48, 0.45, 8.6, 9.2, 9.6], "RPBE": [-0.51, 0.36, 9.6, 10.0, 10.3], "bonds_at_the_saddle": "N–H 1.33 Å, N–H 1.28 Å", "log10_prefactor": 13.2}, {"step": "NH3* → NH2* + H*", "values": "as above"}, {"step": "NH3* → NH3(g)", "rev-vdW-DF2": [1.09, 1.09, 4.3, 6.1, 7.3], "r²SCAN+rVV10": [1.2, 1.2, 3.1, 5.1, 6.5], "optB88-vdW": [1.09, 1.09, 4.3, 6.1, 7.3], "RPBE": [0.68, 0.68, 8.6, 9.7, 10.4], "log10_prefactor": 15.7}]}, "the_precursor_alone": {"about": "One dose and purge of the precursor on the clean face at 400 °C, in rev-vdW-DF2's simulation.", "gases_given_off_less_taken_up_per_nm2": {"MoCl5(g)": -240, "MoCl4(g)": 240, "Cl2(g)": 120, "Cl(g)": 0.0062}, "left_on_each_nm2": {"Cl*": 2.2, "MoCl3*": 2.2, "Mo*": 0.97}, "doubt": "For its gases to leave at 400 °C, the model's crowding has to weaken their binding: MoCl4's by at least 3.0 eV and Cl2's by at least 3.8 eV. On a real face they may stay, or react in another way.", "one_of_its_routes": "MoCl5(g) → MoCl4(g) + 1/2 Cl2(g)", "steps": [{"step": "MoCl5(g) → MoCl5*", "values": "as above"}, {"step": "MoCl5* → MoCl4* + Cl*", "values": "as above"}, {"step": "MoCl4* → MoCl4(g)", "rev-vdW-DF2": [5.66, 5.66, -41.3, -31.0, -23.8], "r²SCAN+rVV10": [5.83, 5.83, -43.1, -32.5, -25.1], "optB88-vdW": [5.66, 5.66, -41.3, -31.0, -23.8], "RPBE": [3.8, 3.8, -21.5, -14.7, -9.9], "log10_prefactor": 18.7}, {"step": "2 Cl* → Cl2(g)", "times": "1/2", "note": "No minimum was found for Cl2*, whose pieces stand for it.", "rev-vdW-DF2": [5.98, 5.98, -48.2, -37.3, -29.6], "r²SCAN+rVV10": [6.59, 6.59, -54.7, -42.6, -34.2], "optB88-vdW": [6.04, 6.04, -48.9, -37.8, -30.1], "RPBE": [5.21, 5.21, -40.1, -30.6, -23.9], "log10_prefactor": 15.3}]}, "by_thermodynamics": {"about": "Each reactant's most favourable overall reaction by itself or with the film, whatever its rate, among the calculated solids and this network's gases, by rev-vdW-DF2's free energy at 300 °C.", "MoCl5": {"reaction": "3/2 Mo(s) + MoCl5(g) → 5/2 MoCl2(s)", "electronic energy, and free energy at 200, 300 and 400 °C with each gas at 1 bar, in eV": {"rev-vdW-DF2": [-3.11, -1.89, -1.65, -1.41], "r²SCAN+rVV10": [-3.41, -2.19, -1.95, -1.71], "optB88-vdW": [-3.35, -2.12, -1.88, -1.64], "RPBE": [-1.74, -0.52, -0.28, -0.04]}, "agreement": "The functionals agree on the sign at 300 °C, where they differ by up to 1.67 eV, or 116% of its mean size."}, "NH3": {"reaction": "2 Mo(s) + NH3(g) → Mo2N(s) + 3/2 H2(g)", "electronic energy, and free energy at 200, 300 and 400 °C with each gas at 1 bar, in eV": {"rev-vdW-DF2": [-0.29, -0.78, -0.82, -0.86], "r²SCAN+rVV10": [-0.12, -0.61, -0.64, -0.69], "optB88-vdW": [-0.35, -0.84, -0.88, -0.92], "RPBE": [0.37, -0.12, -0.16, -0.2]}, "agreement": "The functionals agree on the sign at 300 °C, where they differ by up to 0.72 eV, or 115% of its mean size."}}, "decomposition_in_the_gas": {"method": "Single points in Gaussian bases in our DFT code, on PBE0-D3(BJ) structures, for the single steps that a search with the learned potential OrbMol-v2 found likeliest. Saddles have transition-state theory's rates, and bonds that break without one a ceiling, from rejoining at every collision. The rates are for 10 Pa of the vapour in 100 Pa of N2, and are forward ones alone, so less is lost where the products rejoin. Surfaces, chains and routes of several steps aren't counted, and can be far faster. Against 5 measured rates of silanes' and aluminium alkyls' eliminations at high pressure, the rates were off by a mean factor of 18.1 in ωB97M-V, 19.8 in PBE0-D3(BJ) and 86.0 in r²SCAN-D4. As free-energy barriers, in ωB97M-V, 8 differences between them of over 0.2 eV (0.68 on average) were 29% off, and 100% had the right sign. So ωB97M-V missed our pass mark (tenfold, with differences under 50% off and 85% right in sign). No transition metal's rate was checked, nor the slowing at low pressure. These rates aren't in the simulation.", "MoCl5": {"fastest_at_400_°C": "MoCl5 → MoCl4 + Cl", "log10 of a ceiling on the calculated channels' forward rate per second at 200, 300 and 400 °C": {"ωB97M-V": [-2.2, 0.4, 2.0], "PBE0-D3(BJ)": [-3.7, -0.8, 1.1], "r²SCAN-D4": [-5.9, -2.4, -0.1], "ωB97M(2)": [-4.0, -1.0, 0.9], "CCSD(T)": [-3.0, -0.3, 1.5]}}, "NH3": {"fastest_at_400_°C": "NH3 → NH2 + H", "log10 of a ceiling on the calculated channels' forward rate per second at 200, 300 and 400 °C": {"ωB97M-V": [-38.2, -29.6, -23.6], "PBE0-D3(BJ)": [-36.8, -28.6, -22.7], "r²SCAN-D4": [-36.3, -28.1, -22.3], "ωB97M(2)": [-38.4, -29.8, -23.8], "CCSD(T)": [-37.9, -29.4, -23.5]}}}}, "simulated_growth": {"about": "Simulated every 25 °C. Growth is the metal's atoms a nm² in the last cycle, and counts from 0.15. It's unlimited, as in chemical vapour deposition, if it's over 30 or if a dose of the precursor by itself still deposits over a quarter as much after 200 to 1,900 s of it, on the shared steps, which lack any traps or routes that this cycle's add. That deposit may then still be changing, by tenfold or more. What one reactant deposits otherwise is named at about that share, and etching is a net loss of the metal. Such rates assume an endless supply of gas. Self-limited growth needn't be saturated, since the cycle may clear the residues that stop a reactant by itself. A window is where growth is self-limited, the metal's share of the deposit is within 9 at.% of the film's, the precursor doesn't go on depositing with its residues, and no foreign solid is named. One is named only if it's favoured at the end of every dose (in unlimited growth, of the precursor's), among the elements and the incomplete set of compounds, nearly all binary, that were calculated. The face also has to hold over one atom a nm² of each of its foreign elements, even if only in whole ligands, so a solid may be favoured within a window too. Of several, the one that gains most for each of its atoms is named, though another may be more stable. All four functionals put every checked deposition from a halide, a carbonyl or RuO4 too far uphill, by about half of its enthalpy's mean size, so a lack of growth, or etching, may be false even where they agree.", "doubt": "Near or below the simulated amounts of Cl* and N*, DFT's layers rebuild the face or react, so their saturation is unsure, and a real face may go on reacting.", "rev-vdW-DF2": {"outcomes": {"50 to 125 °C": "no growth of Mo, with solid MoCl2 favoured", "150 °C": "no growth of Mo, with solid MoN favoured", "175 to 225 °C": "etching, with solid MoN favoured", "250 to 275 °C": "etching, with solid Mo2N favoured", "300 to 650 °C": "etching"}, "°C": [100, 150, 200, 250, 300, 350, 400], "Mo in a cycle": [0, 0, -1.1, -1.0, -0.96, -0.72, -1.1], "Mo from the precursor alone": [0, 0, 0, 0, 0, -0.038, -2.7], "at_150_°C_where_the_cycles_give_no_growth": {"left_on_each_nm2": {"N*": 14, "Cl*": 11, "Mo*": 0.12}}}, "r²SCAN+rVV10": {"outcomes": {"50 to 150 °C": "no growth of Mo, with solid MoCl2 favoured", "175 °C": "no growth of Mo, with solid MoN favoured", "200 to 275 °C": "etching, with solid MoN favoured", "300 to 650 °C": "etching"}, "°C": [100, 150, 200, 250, 300, 350, 400], "Mo in a cycle": [0, 0, -1.1, -1.0, -1.0, -0.93, -0.46], "Mo from the precursor alone": [0, 0, 0, 0, 0, 0, -0.015], "at_175_°C_where_the_cycles_give_no_growth": {"left_on_each_nm2": {"N*": 14, "Cl*": 10, "Mo*": 0.072}}}, "optB88-vdW": {"outcomes": {"50 °C": "no growth of Mo, with solid MoN favoured", "75 to 150 °C": "no growth of Mo, with solid MoCl2 favoured", "175 °C": "no growth of Mo, with solid MoN favoured", "200 to 275 °C": "etching, with solid MoN favoured", "300 to 650 °C": "etching"}, "°C": [100, 150, 200, 250, 300, 350, 400], "Mo in a cycle": [0, 0, -1.0, -0.99, -0.95, -0.83, -1.3], "Mo from the precursor alone": [0, 0, 0, 0, 0, -0.031, -2.1], "at_175_°C_where_the_cycles_give_no_growth": {"left_on_each_nm2": {"N*": 14, "Cl*": 9.1, "Mo*": 0.24}}}, "RPBE": {"outcomes": {"50 to 150 °C": "no growth of Mo, with solid MoCl2 favoured", "175 to 650 °C": "etching"}, "°C": [100, 150, 200, 250, 300, 350, 400], "Mo in a cycle": [0, 0, -2.0, -2.0, -2.5, -11, -140], "Mo from the precursor alone": [0, 0, -0.4, -2.0, -2.5, -12, -140], "at_150_°C_where_the_cycles_give_no_growth": {"left_on_each_nm2": {"N*": 8.9, "Cl*": 7.7, "Mo*": 0.33}}}, "rev-vdW-DF2, if every adsorbate crowds every other": {"50 to 325 °C": "no growth of Mo, with solid MoCl2 favoured", "350 to 650 °C": "etching"}, "rev-vdW-DF2, if a metal atom can join or leave the film with one halogen, as at a kink": {"50 to 125 °C": "no growth of Mo, with solid MoCl2 favoured", "150 °C": "no growth of Mo, with solid MoN favoured", "175 to 225 °C": "etching, with solid MoN favoured", "250 to 275 °C": "etching, with solid Mo2N favoured", "300 to 650 °C": "etching"}}, "one_simulated_cycle": {"about": "Cycle 3 of rev-vdW-DF2's simulation at 400 °C, on each nm². Only the largest amounts are given.", "doses": [{"dose": "MoCl5", "gases_given_off_less_taken_up": {"MoCl4(g)": 240, "MoCl5(g)": -240, "Cl2(g)": 120, "N2(g)": 0.13, "Cl(g)": 0.0062}, "left_after_its_purge": {"N*": 6.7, "Cl*": 2.2, "MoCl3*": 2.2, "Mo*": 0.97}}, {"dose": "NH3", "gases_given_off_less_taken_up": {"H2(g)": 13000, "NH3(g)": -8600, "N2(g)": 4300, "HCl(g)": 2.1}, "left_after_its_purge": {"N*": 6.9, "Cl*": 6.5, "Mo*": 0.97, "MoCl3*": 0.051}}]}, "simulated_window_up_to_400_°C": {"rev-vdW-DF2": "none", "r²SCAN+rVV10": "none", "optB88-vdW": "none", "RPBE": "none", "agreement": "No functional has one.", "rev-vdW-DF2, if every adsorbate crowds every other": "none", "rev-vdW-DF2, if a metal atom can join or leave the film with one halogen, as at a kink": "none"}}